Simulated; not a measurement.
{"formula": "SrSnO3", "space_group": "Imma", "property": "surface energy and band edges", "of": {"face": "(0 1 1)", "terminations": ["O, with Sn at 0.83 Å beneath it as cut", "Sr, with 2 O at 0.15 Å beneath it as cut"]}, "method": {"name": "r²SCAN on a slab, with HSE06 for the band edges that are marked so", "program": "dft", "known_error": "In our tests on ten faces, ionisation energies were on average 0.4 eV off in HSE06 and 0.8 in r²SCAN, and up to 1.1 and 1.7 too low (MgO), and seven faces' affinities 0.3 and 0.4 eV off on average, and up to 0.9 and 1.2; the surface energy is untested."}, "notes": ["The band edges are the crystal's own, and leave out the face's states in the gap, which either side may hold.", "The cut breaks 24.7 Sr–O (2.50 to 3.11 Å) and 10.6 Sn–O (2.06 Å) bonds per nm², for the two new faces together.", "The slab's two sides differ, so its energy and stress are their means, and any pair of numbers is in the order of the terminations.", "The slab is bare and stoichiometric. A learned potential (PET-OMat) chose its cut and starting positions, from which r²SCAN relaxed it, with its middle held. A reconstruction may have been missed.", "The values leave out spin–orbit coupling.", "The remaining notes are on the crystal's structure and ground state.", "The gap in r²SCAN is typically 20 to 30% too narrow, by our tests."], "values": {"mean_surface_energy_J_per_m2": 1.8, "ionisation_energy_eV": [7.81, 5.14], "electron_affinity_eV": [5.25, 2.58], "ionisation_energy_hse06_eV": [8.55, 5.87], "electron_affinity_hse06_eV": [5.07, 2.4], "filled_surface_states_above_valence_top_eV": 0.83, "mean_tensile_surface_stress_averaged_over_directions_N_per_m": -0.1, "outer_atoms_move_out_from_slab_middle_A": [{"O": 0.02}, {"Sr": 0.03}]}, "measured": ["Measured on SrSnO3 (Pnma): ionisation energy 7.923 eV (film, 11 nm, in situ UPS).", "Measured on SrSnO3 (Pnma): ionisation energy 8.024 eV (film, 11 nm, in situ UPS)."], "structure": {"cell": {"a": 5.717, "b": 8.05, "c": 5.763}, "sites": [["Sr", "4e", 0, 0.25, 0.4927], ["Sn", "4a", 0, 0, 0], ["O", "4e", 0, 0.25, 0.9267], ["O", "8g", 0.25, 0.0402, 0.25]], "relaxed_in": "r²SCAN", "starting_structure": "a calculated one from the Materials Project", "slab": {"atoms": 50, "thickness_A": 23.4, "surface_cell": {"a": 5.72, "b": 5.72, "gamma": 120.0}}}, "ground_state": {"method": "r²SCAN", "program": "dft", "energy_above_hull_meV_per_atom": 0, "magnetic_order": "none"}, "notes_on_the_results": {"notes": ["Another cut of this face gives 1.74 J/m², as the mean of its two sides."]}, "run_times": {"this_property": ["The learned potential PET-OMat, first guess at the structure, which DFT may not use (10 atoms): 9 s on 4 vCPUs (AMD EPYC).", "The learned potential PET-OMat, screening and relaxations of candidate slabs, 3 runs (at most 128 atoms): from 42 s (1 face) to 9.6 min (12 faces) on 16 vCPUs, summing to 13 min.", "r²SCAN relaxation in a fixed cell, 8 runs (cell with vacuum): from 44 s (40 atoms, 6 k-points, 6 steps) to 44 min (100 atoms, 6 k-points, 18 steps) on 16 vCPUs (AMD EPYC), summing to 58 min.", "r²SCAN single point, 11 runs (cell with vacuum): from 7 s (40 atoms, 6 k-points) to 3.9 min (100 atoms, 12 k-points) on 16 vCPUs, summing to 11 min.", "r²SCAN single point, 8 runs: from 7 s (10 atoms, 96 k-points) to 77 s (30 atoms, 16 k-points, cell with vacuum) on 4 vCPUs, summing to 4.8 min.", "r²SCAN single point with band energies, 4 runs (cell with vacuum): from 67 s (50 atoms, 16 k-points, bands at 24 k-points) to 17 min (100 atoms, 12 k-points, bands at 18 k-points) on 16 vCPUs, summing to 22 min.", "r²SCAN single point with band energies (10 atoms, 4×4×4 k-mesh, bands at 1 k-point): 7 s on 4 vCPUs (Intel Xeon).", "HSE06 single point with band energies (10 atoms, 4×4×4 k-mesh, bands at 1 k-point): 27 s on 16 vCPUs (AMD EPYC).", "HSE06 single point, 4 runs (cell with vacuum): from 2.2 min (30 atoms, 9 k-points) to 32 min (60 atoms, 6 k-points) on 16 vCPUs, summing to 45 min.", "Together these used 40 vCPU-hours.", "These runs were for 4 cuts of its faces together."]}}